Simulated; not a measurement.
{"material": "amorphous Ta₀.₈Ti₀.₂O₂.₀₆N₀.₂₃ on 4H-SiC", "family": "amorphous insulators on GaN and silicon carbide", "design": {"channel": "4H-SiC", "host": "Ta", "guest": "Ti", "share": 0.2, "nitrogen": 0.1}, "what": "one periodic stack of amorphous Ta₀.₈Ti₀.₂O₂.₀₆N₀.₂₃ and 4H-SiC(0001), with two interfaces", "formula": "Ta24Ti6C120H24N8O72Si120", "method": "Quenched from the melt with the learned potential PET-MAD, and partly relaxed in r²SCAN with the channel's inner planes held. The barriers use this stack's line-up, HSE06 edges for the channel, and dielectric-dependent PBE0 edges for the vibrating glass. The channel is two mirrored halves, whose backs are capped with hydrogen and face each other across a gap.", "check_against_measurements": {"summary": "Barriers for holes were compared with 18 photoemission values from three groups, mostly of simple oxides on GaN. A change of insulator within one group's values was 0.63 eV off, against 1.03 eV for predicting no change, but among the metal oxides alone it was hardly better than predicting no change. Barriers for electrons failed the same check (1.6 eV off, no better than no change), and oxynitrides, the interface's own dipole and the other properties are unchecked.", "properties": {"barrier for holes": {"bar": "missed, with an error in a change of 0.63 eV, where 0.5 was allowed and predicting no change gives 1.03", "least_change_taken_as_resolved": "0.65 eV"}}, "failed": {"barrier for electrons": "an error in a change of 1.63 eV, against a bar of 0.50 and 1.60 for predicting no change"}}, "known_limit": "Against 12 measured cases on GaN and SiC, ten of this method's conduction edges were within about 0.8 eV, as often high as low. MgO's was about 3 eV too low, and that of an oxide of Al and Ti 1.5 eV too high. So a change in the barrier for electrons between insulators was no better than predicting none.", "caveats": ["By our own rule, a cell is partly crystallised if its cations' strongest Bragg peak is over half a perfect crystal's. Glassy ones have 0.15 to 0.4 of it, and some lie between.", "The hybrid's gaps of these glasses can miss those of real films by about 2 eV either way. Silica's is 9.9 eV against a measured 8.9 (Afanas'ev and Stesmans, 2000), and MgO's barriers on GaN are 2.3 eV for holes and 0.1 for electrons, against a measured 1.2 and 2.8 (Supardan and colleagues, 2019)."], "quench_ps": 13.8, "partly_crystallised": false, "strongest_bragg_peak_of_the_cations": 0.257, "barriers_ev": {"electrons": -0.178, "holes": 1.783}, "r2scan_gap_at_one_k_point_ev": 2.227, "largest_force_left_ev_angstrom": 0.25, "structure_from_learned_potential": {"lattice_angstrom": [[9.228, 5.328, 0.0], [-9.228, 5.328, 0.0], [0.0, 0.0, 46.257]], "sites_fractional": [["Si", 0.9957, 0.4946, 0.5911], ["Si", 0.1633, 0.8252, 0.5926], ["Si", 0.9979, 0.9974, 0.5931], ["Si", 0.1622, 0.3286, 0.5923], ["Si", 0.3296, 0.6621, 0.5916], ["Si", 0.3269, 0.1616, 0.593], ["Si", 0.4971, 0.4968, 0.5927], ["Si", 0.6701, 0.8322, 0.5932], ["Si", 0.4986, 0.9992, 0.5922], ["Si", 0.6643, 0.3284, 0.5924], ["Si", 0.8301, 0.66, 0.5919], ["Si", 0.8299, 0.1635, 0.592], ["C", 0.1635, 0.6616, 0.5776], ["C", 0.3296, 0.9961, 0.5795], ["C", 0.1633, 0.163, 0.5787], ["C", 0.3299, 0.4955, 0.5788], ["C", 0.5002, 0.8312, 0.58], ["C", 0.4966, 0.328, 0.5797], ["C", 0.6653, 0.6641, 0.579], ["C", 0.8334, 0.9986, 0.5788], ["C", 0.6646, 0.1641, 0.5782], ["C", 0.8291, 0.4948, 0.578], ["C", 0.9974, 0.8303, 0.5798], ["C", 0.9973, 0.3291, 0.5783], ["Si", 0.166, 0.6658, 0.5376], ["Si", 0.3326, 0.9994, 0.5384], ["Si", 0.1659, 0.166, 0.5381], ["Si", 0.3324, 0.499, 0.5381], ["Si", 0.5003, 0.8331, 0.5385], ["Si", 0.4993, 0.3322, 0.5385], ["Si", 0.6664, 0.6664, 0.5382], ["Si", 0.8336, 0.9999, 0.5381], ["Si", 0.6665, 0.1665, 0.5378], ["Si", 0.8324, 0.499, 0.5377], ["Si", 0.9995, 0.833, 0.5384], ["Si", 0.9997, 0.3326, 0.5379], ["C", 0.1667, 0.5, 0.5245], ["C", 0.3333, 0.8333, 0.5245], ["C", 0.1667, 1.0, 0.5245], ["C", 0.3333, 0.3333, 0.5245], ["C", 0.5, 0.6667, 0.5245], ["C", 0.5, 0.1667, 0.5245], ["C", 0.6667, 0.5, 0.5245], ["C", 0.8333, 0.8333, 0.5245], ["C", 0.6667, 1.0, 0.5245], ["C", 0.8333, 0.3333, 0.5245], ["C", 0.0, 0.6667, 0.5245], ["C", 0.0, 0.1667, 0.5245], ["Si", 0.1667, 0.5, 0.4836], ["Si", 0.3333, 0.8333, 0.4836], ["Si", 0.1667, 1.0, 0.4836], ["Si", 0.3333, 0.3333, 0.4836], ["Si", 0.5, 0.6667, 0.4836], ["Si", 0.5, 0.1667, 0.4836], ["Si", 0.6667, 0.5, 0.4836], ["Si", 0.8333, 0.8333, 0.4836], ["Si", 0.6667, 1.0, 0.4836], ["Si", 0.8333, 0.3333, 0.4836], ["Si", 0.0, 0.6667, 0.4836], ["Si", 0.0, 0.1667, 0.4836], ["C", 0.1667, 0.6667, 0.4699], ["C", 0.3333, 0.0, 0.4699], ["C", 0.1667, 0.1667, 0.4699], ["C", 0.3333, 0.5, 0.4699], ["C", 0.5, 0.8333, 0.4699], ["C", 0.5, 0.3333, 0.4699], ["C", 0.6667, 0.6667, 0.4699], ["C", 0.8333, 0.0, 0.4699], ["C", 0.6667, 0.1667, 0.4699], ["C", 0.8333, 0.5, 0.4699], ["C", 0.0, 0.8333, 0.4699], ["C", 0.0, 0.3333, 0.4699], ["Si", 0.1667, 0.6667, 0.4291], ["Si", 0.3333, 0.0, 0.4291], ["Si", 0.1667, 0.1667, 0.4291], ["Si", 0.3333, 0.5, 0.4291], ["Si", 0.5, 0.8333, 0.4291], ["Si", 0.5, 0.3333, 0.4291], ["Si", 0.6667, 0.6667, 0.4291], ["Si", 0.8333, 0.0, 0.4291], ["Si", 0.6667, 0.1667, 0.4291], ["Si", 0.8333, 0.5, 0.4291], ["Si", 0.0, 0.8333, 0.4291], ["Si", 0.0, 0.3333, 0.4291], ["C", 1.0, 0.5, 0.4157], ["C", 0.1667, 0.8333, 0.4157], ["C", 0.0, 0.0, 0.4157], ["C", 0.1667, 0.3333, 0.4157], ["C", 0.3333, 0.6667, 0.4157], ["C", 0.3333, 0.1667, 0.4157], ["C", 0.5, 0.5, 0.4157], ["C", 0.6667, 0.8333, 0.4157], ["C", 0.5, 1.0, 0.4157], ["C", 0.6667, 0.3333, 0.4157], ["C", 0.8333, 0.6667, 0.4157], ["C", 0.8333, 0.1667, 0.4157], ["Si", 1.0, 0.5, 0.3747], ["Si", 0.1667, 0.8333, 0.3747], ["Si", 0.0, 0.0, 0.3747], ["Si", 0.1667, 0.3333, 0.3747], ["Si", 0.3333, 0.6667, 0.3747], ["Si", 0.3333, 0.1667, 0.3747], ["Si", 0.5, 0.5, 0.3747], ["Si", 0.6667, 0.8333, 0.3747], ["Si", 0.5, 1.0, 0.3747], ["Si", 0.6667, 0.3333, 0.3747], ["Si", 0.8333, 0.6667, 0.3747], ["Si", 0.8333, 0.1667, 0.3747], ["C", 0.1667, 0.6667, 0.3611], ["C", 0.3333, 0.0, 0.3611], ["C", 0.1667, 0.1667, 0.3611], ["C", 0.3333, 0.5, 0.3611], ["C", 0.5, 0.8333, 0.3611], ["C", 0.5, 0.3333, 0.3611], ["C", 0.6667, 0.6667, 0.3611], ["C", 0.8333, 0.0, 0.3611], ["C", 0.6667, 0.1667, 0.3611], ["C", 0.8333, 0.5, 0.3611], ["C", 0.0, 0.8333, 0.3611], ["C", 0.0, 0.3333, 0.3611], ["H", 0.1667, 0.6667, 0.3379], ["H", 0.3333, 0.0, 0.3379], ["H", 0.1667, 0.1667, 0.3379], ["H", 0.3333, 0.5, 0.3379], ["H", 0.5, 0.8333, 0.3379], ["H", 0.5, 0.3333, 0.3379], ["H", 0.6667, 0.6667, 0.3379], ["H", 0.8333, 0.0, 0.3379], ["H", 0.6667, 0.1667, 0.3379], ["H", 0.8333, 0.5, 0.3379], ["H", 0.0, 0.8333, 0.3379], ["H", 0.0, 0.3333, 0.3379], ["Si", 0.0007, 0.5024, 0.0003], ["Si", 0.1655, 0.8352, 0.0007], ["Si", 0.9992, 0.0026, 0.9988], ["Si", 0.1699, 0.3402, 0.0014], ["Si", 0.3346, 0.6716, 0.0005], ["Si", 0.3325, 0.1737, 0.0014], ["Si", 0.4991, 0.5102, 0.998], ["Si", 0.6711, 0.8417, 0.9985], ["Si", 0.4989, 0.0051, 0.9988], ["Si", 0.6624, 0.337, 0.9996], ["Si", 0.8372, 0.6722, 0.9999], ["Si", 0.8393, 0.1725, 0.9991], ["C", 0.1664, 0.6686, 0.0139], ["C", 0.3332, 0.0036, 0.0133], ["C", 0.1653, 0.17, 0.0137], ["C", 0.3355, 0.5063, 0.0144], ["C", 0.5022, 0.8398, 0.0124], ["C", 0.5, 0.3419, 0.0135], ["C", 0.6695, 0.6726, 0.012], ["C", 0.8345, 0.0056, 0.0135], ["C", 0.668, 0.1706, 0.012], ["C", 0.8328, 0.502, 0.0128], ["C", 0.0009, 0.8369, 0.0139], ["C", 0.001, 0.3379, 0.0139], ["Si", 0.1664, 0.6665, 0.0546], ["Si", 0.3334, 0.0004, 0.0543], ["Si", 0.166, 0.1669, 0.0544], ["Si", 0.3341, 0.501, 0.0546], ["Si", 0.5009, 0.835, 0.0539], ["Si", 0.5002, 0.3356, 0.0542], ["Si", 0.6672, 0.6678, 0.0537], ["Si", 0.8334, 0.0009, 0.0541], ["Si", 0.6669, 0.1669, 0.0537], ["Si", 0.8331, 0.5002, 0.0542], ["Si", 0.9999, 0.834, 0.0544], ["Si", 0.9999, 0.334, 0.0546], ["C", 0.1667, 0.5, 0.0679], ["C", 0.3333, 0.8333, 0.0679], ["C", 0.1667, 1.0, 0.0679], ["C", 0.3333, 0.3333, 0.0679], ["C", 0.5, 0.6667, 0.0679], ["C", 0.5, 0.1667, 0.0679], ["C", 0.6667, 0.5, 0.0679], ["C", 0.8333, 0.8333, 0.0679], ["C", 0.6667, 1.0, 0.0679], ["C", 0.8333, 0.3333, 0.0679], ["C", 0.0, 0.6667, 0.0679], ["C", 0.0, 0.1667, 0.0679], ["Si", 0.1667, 0.5, 0.1089], ["Si", 0.3333, 0.8333, 0.1089], ["Si", 0.1667, 1.0, 0.1089], ["Si", 0.3333, 0.3333, 0.1089], ["Si", 0.5, 0.6667, 0.1089], ["Si", 0.5, 0.1667, 0.1089], ["Si", 0.6667, 0.5, 0.1089], ["Si", 0.8333, 0.8333, 0.1089], ["Si", 0.6667, 1.0, 0.1089], ["Si", 0.8333, 0.3333, 0.1089], ["Si", 0.0, 0.6667, 0.1089], ["Si", 0.0, 0.1667, 0.1089], ["C", 0.1667, 0.6667, 0.1225], ["C", 0.3333, 0.0, 0.1225], ["C", 0.1667, 0.1667, 0.1225], ["C", 0.3333, 0.5, 0.1225], ["C", 0.5, 0.8333, 0.1225], ["C", 0.5, 0.3333, 0.1225], ["C", 0.6667, 0.6667, 0.1225], ["C", 0.8333, 0.0, 0.1225], ["C", 0.6667, 0.1667, 0.1225], ["C", 0.8333, 0.5, 0.1225], ["C", 0.0, 0.8333, 0.1225], ["C", 0.0, 0.3333, 0.1225], ["Si", 0.1667, 0.6667, 0.1633], ["Si", 0.3333, 0.0, 0.1633], ["Si", 0.1667, 0.1667, 0.1633], ["Si", 0.3333, 0.5, 0.1633], ["Si", 0.5, 0.8333, 0.1633], ["Si", 0.5, 0.3333, 0.1633], ["Si", 0.6667, 0.6667, 0.1633], ["Si", 0.8333, 0.0, 0.1633], ["Si", 0.6667, 0.1667, 0.1633], ["Si", 0.8333, 0.5, 0.1633], ["Si", 0.0, 0.8333, 0.1633], ["Si", 0.0, 0.3333, 0.1633], ["C", 1.0, 0.5, 0.1768], ["C", 0.1667, 0.8333, 0.1768], ["C", 0.0, 0.0, 0.1768], ["C", 0.1667, 0.3333, 0.1768], ["C", 0.3333, 0.6667, 0.1768], ["C", 0.3333, 0.1667, 0.1768], ["C", 0.5, 0.5, 0.1768], ["C", 0.6667, 0.8333, 0.1768], ["C", 0.5, 1.0, 0.1768], ["C", 0.6667, 0.3333, 0.1768], ["C", 0.8333, 0.6667, 0.1768], ["C", 0.8333, 0.1667, 0.1768], ["Si", 1.0, 0.5, 0.2177], ["Si", 0.1667, 0.8333, 0.2177], ["Si", 0.0, 0.0, 0.2177], ["Si", 0.1667, 0.3333, 0.2177], ["Si", 0.3333, 0.6667, 0.2177], ["Si", 0.3333, 0.1667, 0.2177], ["Si", 0.5, 0.5, 0.2177], ["Si", 0.6667, 0.8333, 0.2177], ["Si", 0.5, 1.0, 0.2177], ["Si", 0.6667, 0.3333, 0.2177], ["Si", 0.8333, 0.6667, 0.2177], ["Si", 0.8333, 0.1667, 0.2177], ["C", 0.1667, 0.6667, 0.2314], ["C", 0.3333, 0.0, 0.2314], ["C", 0.1667, 0.1667, 0.2314], ["C", 0.3333, 0.5, 0.2314], ["C", 0.5, 0.8333, 0.2314], ["C", 0.5, 0.3333, 0.2314], ["C", 0.6667, 0.6667, 0.2314], ["C", 0.8333, 0.0, 0.2314], ["C", 0.6667, 0.1667, 0.2314], ["C", 0.8333, 0.5, 0.2314], ["C", 0.0, 0.8333, 0.2314], ["C", 0.0, 0.3333, 0.2314], ["H", 0.1667, 0.6667, 0.2545], ["H", 0.3333, 0.0, 0.2545], ["H", 0.1667, 0.1667, 0.2545], ["H", 0.3333, 0.5, 0.2545], ["H", 0.5, 0.8333, 0.2545], ["H", 0.5, 0.3333, 0.2545], ["H", 0.6667, 0.6667, 0.2545], ["H", 0.8333, 0.0, 0.2545], ["H", 0.6667, 0.1667, 0.2545], ["H", 0.8333, 0.5, 0.2545], ["H", 0.0, 0.8333, 0.2545], ["H", 0.0, 0.3333, 0.2545], ["O", 0.7565, 0.0466, 0.9106], ["O", 0.9553, 0.7426, 0.8482], ["O", 0.8131, 0.2048, 0.8513], ["Ta", 0.2119, 0.3995, 0.8356], ["Ti", 0.8149, 0.9621, 0.6579], ["Ti", 0.1686, 0.6531, 0.648], ["O", 0.9977, 0.6292, 0.6757], ["O", 0.8302, 0.0015, 0.8016], ["Ta", 0.502, 0.839, 0.8715], ["Ta", 0.2461, 0.2384, 0.8972], ["Ti", 0.9964, 0.3323, 0.6542], ["O", 0.9259, 0.7033, 0.7193], ["O", 0.3398, 0.6772, 0.9654], ["O", 0.1806, 0.5066, 0.9223], ["O", 0.986, 0.1566, 0.6701], ["O", 0.8965, 0.5399, 0.7978], ["O", 0.0652, 0.1909, 0.918], ["O", 0.3143, 0.6567, 0.6266], ["N", 0.1344, 0.2207, 0.8147], ["Ta", 0.3564, 0.9008, 0.8065], ["Ta", 0.5827, 0.7021, 0.8183], ["O", 0.1581, 0.3461, 0.8724], ["N", 0.9882, 0.487, 0.6283], ["Ta", 0.1032, 0.6953, 0.7147], ["Ta", 0.9724, 0.8022, 0.888], ["Ta", 0.1645, 0.1579, 0.656], ["O", 0.1312, 0.4781, 0.6726], ["O", 0.6789, 0.8546, 0.9632], ["O", 0.609, 0.6645, 0.7352], ["O", 0.8675, 0.1894, 0.9634], ["N", 0.4619, 0.7234, 0.9043], ["O", 0.8542, 0.976, 0.7413], ["Ta", 0.7402, 0.1848, 0.8917], ["Ti", 0.8405, 0.9594, 0.9393], ["Ta", 0.0031, 0.6674, 0.9414], ["O", 0.0018, 0.005, 0.6294], ["O", 0.3789, 0.7844, 0.8376], ["N", 0.9063, 0.8018, 0.7683], ["Ta", 0.4969, 0.4985, 0.6675], ["Ta", 0.028, 0.3263, 0.9367], ["O", 0.4894, 0.0237, 0.9624], ["O", 0.8577, 0.6674, 0.9641], ["O", 0.151, 0.8116, 0.9656], ["O", 0.1598, 0.801, 0.6273], ["N", 0.2217, 0.8887, 0.7246], ["O", 0.3347, 0.2629, 0.8581], ["O", 0.1018, 0.485, 0.8258], ["O", 0.8833, 0.6149, 0.9071], ["O", 0.1606, 0.7521, 0.798], ["Ta", 0.8059, 0.7861, 0.7276], ["O", 0.9995, 0.5039, 0.9631], ["O", 0.8967, 0.2943, 0.7863], ["O", 0.3342, 0.1384, 0.9126], ["O", 0.7296, 0.6636, 0.8122], ["O", 0.0456, 0.5632, 0.747], ["O", 0.5045, 0.117, 0.6858], ["Ta", 0.4159, 0.0215, 0.7288], ["O", 0.6538, 0.84, 0.8491], ["O", 0.0632, 0.947, 0.8085], ["N", 0.3132, 0.6606, 0.7264], ["O", 0.3432, 0.1838, 0.9662], ["O", 0.3169, 0.329, 0.6781], ["O", 0.816, 0.8496, 0.6872], ["O", 0.33, 0.0408, 0.8232], ["Ta", 0.1928, 0.1023, 0.8359], ["O", 0.0948, 0.0213, 0.8709], ["O", 0.6706, 0.4929, 0.6769], ["O", 0.6723, 0.3246, 0.6285], ["Ti", 0.4319, 0.7751, 0.6966], ["O", 0.422, 0.2054, 0.7315], ["O", 0.8282, 0.6364, 0.627], ["O", 0.2702, 0.7686, 0.6803], ["O", 0.1447, 0.3116, 0.6279], ["O", 0.5002, 0.6686, 0.6785], ["Ta", 0.9768, 0.0051, 0.7744], ["O", 0.5891, 0.0396, 0.8105], ["O", 0.1232, 0.8253, 0.912], ["O", 0.422, 0.5357, 0.8313], ["O", 0.6171, 0.2392, 0.9101], ["O", 0.3001, 0.1545, 0.6284], ["O", 0.8168, 0.3208, 0.6716], ["O", 0.4889, 0.5331, 0.9632], ["O", 0.8542, 0.8555, 0.9065], ["Ta", 0.9382, 0.7282, 0.806], ["O", 0.7001, 0.8445, 0.628], ["O", 0.1719, 0.3572, 0.9665], ["O", 0.638, 0.3259, 0.9642], ["O", 0.5136, 0.7304, 0.7837], ["Ta", 0.0465, 0.499, 0.7857], ["O", 0.5301, 0.9353, 0.7191], ["O", 0.1414, 0.1257, 0.7515], ["Ta", 0.6332, 0.1417, 0.6576], ["Ta", 0.3785, 0.5821, 0.9344], ["O", 0.4145, 0.9743, 0.769], ["O", 0.2325, 0.508, 0.7775], ["Ta", 0.3944, 0.5852, 0.7509], ["O", 0.8236, 0.1628, 0.6274], ["O", 0.5087, 0.0214, 0.6272], ["O", 0.5425, 0.0248, 0.8761], ["O", 0.339, 0.4057, 0.7336], ["O", 0.3699, 0.4128, 0.9135], ["O", 0.675, 0.0008, 0.6714], ["O", 0.169, 0.0728, 0.6902], ["Ta", 0.4835, 0.174, 0.9419], ["Ta", 0.7843, 0.141, 0.8132], ["N", 0.494, 0.4967, 0.6289], ["Ti", 0.2674, 0.2173, 0.7216], ["Ta", 0.8286, 0.5044, 0.6547], ["N", 0.9812, 0.9883, 0.9628], ["O", 0.9057, 0.3442, 0.9081]]}, "structure_after_r2scan": {"lattice_angstrom": [[9.228, 5.328, 0.0], [-9.228, 5.328, 0.0], [0.0, 0.0, 46.257]], "sites_fractional": [["Si", 0.9974, 0.4962, 0.5914], ["Si", 0.1648, 0.8271, 0.5929], ["Si", 0.9992, 0.9984, 0.5932], ["Si", 0.164, 0.3302, 0.5924], ["Si", 0.3311, 0.6637, 0.5921], ["Si", 0.3286, 0.1631, 0.5928], ["Si", 0.4984, 0.4985, 0.593], ["Si", 0.6718, 0.8334, 0.5938], ["Si", 0.4999, 0.9999, 0.5923], ["Si", 0.665, 0.3293, 0.5922], ["Si", 0.831, 0.661, 0.5919], ["Si", 0.8311, 0.1642, 0.5921], ["C", 0.1651, 0.6634, 0.578], ["C", 0.331, 0.9971, 0.5797], ["C", 0.1644, 0.1642, 0.5788], ["C", 0.3313, 0.4972, 0.5792], ["C", 0.5015, 0.8319, 0.5804], ["C", 0.4978, 0.3298, 0.5798], ["C", 0.6663, 0.6653, 0.5794], ["C", 0.8344, 0.9993, 0.579], ["C", 0.6656, 0.1647, 0.5783], ["C", 0.8306, 0.4959, 0.5782], ["C", 0.9987, 0.8311, 0.5801], ["C", 0.9985, 0.3303, 0.5786], ["Si", 0.1663, 0.666, 0.5378], ["Si", 0.3327, 0.9994, 0.5384], ["Si", 0.1659, 0.1661, 0.5381], ["Si", 0.3327, 0.4993, 0.5382], ["Si", 0.5006, 0.8331, 0.5387], ["Si", 0.4995, 0.3325, 0.5384], ["Si", 0.6665, 0.6666, 0.5384], ["Si", 0.8337, 0.9999, 0.5382], ["Si", 0.6666, 0.1665, 0.5379], ["Si", 0.8326, 0.499, 0.5377], ["Si", 0.9997, 0.8331, 0.5385], ["Si", 0.9998, 0.3328, 0.5379], ["C", 0.1667, 0.5, 0.5245], ["C", 0.3333, 0.8333, 0.5245], ["C", 0.1667, 1.0, 0.5245], ["C", 0.3333, 0.3333, 0.5245], ["C", 0.5, 0.6667, 0.5245], ["C", 0.5, 0.1667, 0.5245], ["C", 0.6667, 0.5, 0.5245], ["C", 0.8333, 0.8333, 0.5245], ["C", 0.6667, 1.0, 0.5245], ["C", 0.8333, 0.3333, 0.5245], ["C", 0.0, 0.6667, 0.5245], ["C", 0.0, 0.1667, 0.5245], ["Si", 0.1667, 0.5, 0.4836], ["Si", 0.3333, 0.8333, 0.4836], ["Si", 0.1667, 1.0, 0.4836], ["Si", 0.3333, 0.3333, 0.4836], ["Si", 0.5, 0.6667, 0.4836], ["Si", 0.5, 0.1667, 0.4836], ["Si", 0.6667, 0.5, 0.4836], ["Si", 0.8333, 0.8333, 0.4836], ["Si", 0.6667, 1.0, 0.4836], ["Si", 0.8333, 0.3333, 0.4836], ["Si", 0.0, 0.6667, 0.4836], ["Si", 0.0, 0.1667, 0.4836], ["C", 0.1667, 0.6667, 0.4699], ["C", 0.3333, 0.0, 0.4699], ["C", 0.1667, 0.1667, 0.4699], ["C", 0.3333, 0.5, 0.4699], ["C", 0.5, 0.8333, 0.4699], ["C", 0.5, 0.3333, 0.4699], ["C", 0.6667, 0.6667, 0.4699], ["C", 0.8333, 0.0, 0.4699], ["C", 0.6667, 0.1667, 0.4699], ["C", 0.8333, 0.5, 0.4699], ["C", 0.0, 0.8333, 0.4699], ["C", 0.0, 0.3333, 0.4699], ["Si", 0.1667, 0.6667, 0.4291], ["Si", 0.3333, 0.0, 0.4291], ["Si", 0.1667, 0.1667, 0.4291], ["Si", 0.3333, 0.5, 0.4291], ["Si", 0.5, 0.8333, 0.4291], ["Si", 0.5, 0.3333, 0.4291], ["Si", 0.6667, 0.6667, 0.4291], ["Si", 0.8333, 0.0, 0.4291], ["Si", 0.6667, 0.1667, 0.4291], ["Si", 0.8333, 0.5, 0.4291], ["Si", 0.0, 0.8333, 0.4291], ["Si", 0.0, 0.3333, 0.4291], ["C", 1.0, 0.5, 0.4157], ["C", 0.1667, 0.8333, 0.4157], ["C", 0.0, 0.0, 0.4157], ["C", 0.1667, 0.3333, 0.4157], ["C", 0.3333, 0.6667, 0.4157], ["C", 0.3333, 0.1667, 0.4157], ["C", 0.5, 0.5, 0.4157], ["C", 0.6667, 0.8333, 0.4157], ["C", 0.5, 1.0, 0.4157], ["C", 0.6667, 0.3333, 0.4157], ["C", 0.8333, 0.6667, 0.4157], ["C", 0.8333, 0.1667, 0.4157], ["Si", 1.0, 0.5, 0.3747], ["Si", 0.1667, 0.8333, 0.3747], ["Si", 0.0, 0.0, 0.3747], ["Si", 0.1667, 0.3333, 0.3747], ["Si", 0.3333, 0.6667, 0.3747], ["Si", 0.3333, 0.1667, 0.3747], ["Si", 0.5, 0.5, 0.3747], ["Si", 0.6667, 0.8333, 0.3747], ["Si", 0.5, 1.0, 0.3747], ["Si", 0.6667, 0.3333, 0.3747], ["Si", 0.8333, 0.6667, 0.3747], ["Si", 0.8333, 0.1667, 0.3747], ["C", 0.1667, 0.6667, 0.3611], ["C", 0.3333, 0.0, 0.3611], ["C", 0.1667, 0.1667, 0.3611], ["C", 0.3333, 0.5, 0.3611], ["C", 0.5, 0.8333, 0.3611], ["C", 0.5, 0.3333, 0.3611], ["C", 0.6667, 0.6667, 0.3611], ["C", 0.8333, 0.0, 0.3611], ["C", 0.6667, 0.1667, 0.3611], ["C", 0.8333, 0.5, 0.3611], ["C", 0.0, 0.8333, 0.3611], ["C", 0.0, 0.3333, 0.3611], ["H", 0.1667, 0.6667, 0.3379], ["H", 0.3333, 0.0, 0.3379], ["H", 0.1667, 0.1667, 0.3379], ["H", 0.3333, 0.5, 0.3379], ["H", 0.5, 0.8333, 0.3379], ["H", 0.5, 0.3333, 0.3379], ["H", 0.6667, 0.6667, 0.3379], ["H", 0.8333, 0.0, 0.3379], ["H", 0.6667, 0.1667, 0.3379], ["H", 0.8333, 0.5, 0.3379], ["H", 0.0, 0.8333, 0.3379], ["H", 0.0, 0.3333, 0.3379], ["Si", 0.0004, 0.4995, 0.0002], ["Si", 0.1648, 0.8318, 0.0009], ["Si", 0.0007, 0.9998, 0.9998], ["Si", 0.17, 0.3379, 0.0009], ["Si", 0.3338, 0.6681, 0.0004], ["Si", 0.3332, 0.1716, 0.0019], ["Si", 0.4989, 0.506, 0.9985], ["Si", 0.672, 0.8405, 0.9985], ["Si", 0.4988, 0.0028, 0.999], ["Si", 0.6631, 0.3345, 0.9999], ["Si", 0.8371, 0.6697, 0.0003], ["Si", 0.8397, 0.1682, 0.9989], ["C", 0.1665, 0.6659, 0.0139], ["C", 0.3328, 0.0012, 0.0133], ["C", 0.1663, 0.1691, 0.0137], ["C", 0.335, 0.5033, 0.0142], ["C", 0.5017, 0.8372, 0.0121], ["C", 0.5009, 0.3396, 0.0138], ["C", 0.669, 0.6704, 0.0119], ["C", 0.8353, 0.0031, 0.0139], ["C", 0.6691, 0.1682, 0.0118], ["C", 0.8329, 0.4997, 0.0129], ["C", 0.001, 0.8342, 0.0144], ["C", 0.001, 0.3351, 0.0135], ["Si", 0.1664, 0.6659, 0.0545], ["Si", 0.3331, 0.9997, 0.0544], ["Si", 0.1662, 0.1669, 0.0545], ["Si", 0.3338, 0.5004, 0.0546], ["Si", 0.5007, 0.8344, 0.0538], ["Si", 0.5003, 0.3353, 0.0544], ["Si", 0.6671, 0.6674, 0.0537], ["Si", 0.8335, 0.0005, 0.0543], ["Si", 0.6673, 0.1664, 0.0537], ["Si", 0.833, 0.4996, 0.0542], ["Si", 0.9999, 0.8335, 0.0546], ["Si", 0.9999, 0.3335, 0.0544], ["C", 0.1667, 0.5, 0.0679], ["C", 0.3333, 0.8333, 0.0679], ["C", 0.1667, 1.0, 0.0679], ["C", 0.3333, 0.3333, 0.0679], ["C", 0.5, 0.6667, 0.0679], ["C", 0.5, 0.1667, 0.0679], ["C", 0.6667, 0.5, 0.0679], ["C", 0.8333, 0.8333, 0.0679], ["C", 0.6667, 1.0, 0.0679], ["C", 0.8333, 0.3333, 0.0679], ["C", 0.0, 0.6667, 0.0679], ["C", 0.0, 0.1667, 0.0679], ["Si", 0.1667, 0.5, 0.1089], ["Si", 0.3333, 0.8333, 0.1089], ["Si", 0.1667, 1.0, 0.1089], ["Si", 0.3333, 0.3333, 0.1089], ["Si", 0.5, 0.6667, 0.1089], ["Si", 0.5, 0.1667, 0.1089], ["Si", 0.6667, 0.5, 0.1089], ["Si", 0.8333, 0.8333, 0.1089], ["Si", 0.6667, 1.0, 0.1089], ["Si", 0.8333, 0.3333, 0.1089], ["Si", 0.0, 0.6667, 0.1089], ["Si", 0.0, 0.1667, 0.1089], ["C", 0.1667, 0.6667, 0.1225], ["C", 0.3333, 0.0, 0.1225], ["C", 0.1667, 0.1667, 0.1225], ["C", 0.3333, 0.5, 0.1225], ["C", 0.5, 0.8333, 0.1225], ["C", 0.5, 0.3333, 0.1225], ["C", 0.6667, 0.6667, 0.1225], ["C", 0.8333, 0.0, 0.1225], ["C", 0.6667, 0.1667, 0.1225], ["C", 0.8333, 0.5, 0.1225], ["C", 0.0, 0.8333, 0.1225], ["C", 0.0, 0.3333, 0.1225], ["Si", 0.1667, 0.6667, 0.1633], ["Si", 0.3333, 0.0, 0.1633], ["Si", 0.1667, 0.1667, 0.1633], ["Si", 0.3333, 0.5, 0.1633], ["Si", 0.5, 0.8333, 0.1633], ["Si", 0.5, 0.3333, 0.1633], ["Si", 0.6667, 0.6667, 0.1633], ["Si", 0.8333, 0.0, 0.1633], ["Si", 0.6667, 0.1667, 0.1633], ["Si", 0.8333, 0.5, 0.1633], ["Si", 0.0, 0.8333, 0.1633], ["Si", 0.0, 0.3333, 0.1633], ["C", 1.0, 0.5, 0.1768], ["C", 0.1667, 0.8333, 0.1768], ["C", 0.0, 0.0, 0.1768], ["C", 0.1667, 0.3333, 0.1768], ["C", 0.3333, 0.6667, 0.1768], ["C", 0.3333, 0.1667, 0.1768], ["C", 0.5, 0.5, 0.1768], ["C", 0.6667, 0.8333, 0.1768], ["C", 0.5, 1.0, 0.1768], ["C", 0.6667, 0.3333, 0.1768], ["C", 0.8333, 0.6667, 0.1768], ["C", 0.8333, 0.1667, 0.1768], ["Si", 1.0, 0.5, 0.2177], ["Si", 0.1667, 0.8333, 0.2177], ["Si", 0.0, 0.0, 0.2177], ["Si", 0.1667, 0.3333, 0.2177], ["Si", 0.3333, 0.6667, 0.2177], ["Si", 0.3333, 0.1667, 0.2177], ["Si", 0.5, 0.5, 0.2177], ["Si", 0.6667, 0.8333, 0.2177], ["Si", 0.5, 1.0, 0.2177], ["Si", 0.6667, 0.3333, 0.2177], ["Si", 0.8333, 0.6667, 0.2177], ["Si", 0.8333, 0.1667, 0.2177], ["C", 0.1667, 0.6667, 0.2314], ["C", 0.3333, 0.0, 0.2314], ["C", 0.1667, 0.1667, 0.2314], ["C", 0.3333, 0.5, 0.2314], ["C", 0.5, 0.8333, 0.2314], ["C", 0.5, 0.3333, 0.2314], ["C", 0.6667, 0.6667, 0.2314], ["C", 0.8333, 0.0, 0.2314], ["C", 0.6667, 0.1667, 0.2314], ["C", 0.8333, 0.5, 0.2314], ["C", 0.0, 0.8333, 0.2314], ["C", 0.0, 0.3333, 0.2314], ["H", 0.1667, 0.6667, 0.2545], ["H", 0.3333, 0.0, 0.2545], ["H", 0.1667, 0.1667, 0.2545], ["H", 0.3333, 0.5, 0.2545], ["H", 0.5, 0.8333, 0.2545], ["H", 0.5, 0.3333, 0.2545], ["H", 0.6667, 0.6667, 0.2545], ["H", 0.8333, 0.0, 0.2545], ["H", 0.6667, 0.1667, 0.2545], ["H", 0.8333, 0.5, 0.2545], ["H", 0.0, 0.8333, 0.2545], ["H", 0.0, 0.3333, 0.2545], ["O", 0.7414, 0.0251, 0.9004], ["O", 0.9135, 0.7207, 0.8502], ["O", 0.7868, 0.2495, 0.8496], ["Ta", 0.2032, 0.3568, 0.826], ["Ti", 0.8216, 0.9695, 0.6581], ["Ti", 0.1697, 0.6577, 0.6482], ["O", 0.9919, 0.6331, 0.6764], ["O", 0.9063, 0.0923, 0.8048], ["Ta", 0.5756, 0.8606, 0.8811], ["Ta", 0.2401, 0.2157, 0.8952], ["Ti", 0.0006, 0.3369, 0.6545], ["O", 0.9334, 0.7325, 0.7212], ["O", 0.3349, 0.6654, 0.9652], ["O", 0.1746, 0.4999, 0.9205], ["O", 0.9931, 0.162, 0.6704], ["O", 0.9473, 0.5885, 0.8001], ["O", 0.0566, 0.1817, 0.9164], ["O", 0.3151, 0.6591, 0.6275], ["N", 0.1992, 0.1947, 0.8077], ["Ta", 0.4161, 0.8866, 0.8032], ["Ta", 0.5509, 0.689, 0.825], ["O", 0.1517, 0.2892, 0.8629], ["N", 0.9919, 0.4914, 0.6289], ["Ta", 0.0935, 0.7098, 0.7146], ["Ta", 0.9636, 0.7948, 0.8887], ["Ta", 0.1699, 0.1614, 0.6555], ["O", 0.1326, 0.4801, 0.6736], ["O", 0.6877, 0.8624, 0.9634], ["O", 0.6249, 0.6935, 0.7412], ["O", 0.8685, 0.1751, 0.9628], ["N", 0.4776, 0.7191, 0.9089], ["O", 0.8754, 0.009, 0.7473], ["Ta", 0.7126, 0.1847, 0.8873], ["Ti", 0.8553, 0.9736, 0.941], ["Ta", 0.0004, 0.6615, 0.9416], ["O", 0.0044, 0.0078, 0.6298], ["O", 0.4609, 0.8022, 0.8406], ["N", 0.9172, 0.8253, 0.7708], ["Ta", 0.501, 0.5018, 0.6678], ["Ta", 0.0265, 0.3219, 0.9351], ["O", 0.4892, 0.021, 0.9626], ["O", 0.8578, 0.6652, 0.9646], ["O", 0.1487, 0.8066, 0.966], ["O", 0.1621, 0.8054, 0.628], ["N", 0.2341, 0.8964, 0.7261], ["O", 0.3554, 0.2257, 0.8603], ["O", 0.0457, 0.3921, 0.8199], ["O", 0.8726, 0.6075, 0.9087], ["O", 0.2312, 0.7157, 0.7966], ["Ta", 0.8182, 0.8236, 0.7316], ["O", 0.9972, 0.4961, 0.963], ["O", 0.8763, 0.3315, 0.7794], ["O", 0.3203, 0.1209, 0.915], ["O", 0.6905, 0.6475, 0.8086], ["O", 0.0573, 0.5714, 0.7449], ["O", 0.5091, 0.1159, 0.6858], ["Ta", 0.4298, 0.0256, 0.7277], ["O", 0.6765, 0.7904, 0.8567], ["O", 0.0503, 0.9289, 0.8144], ["N", 0.3299, 0.652, 0.7303], ["O", 0.3449, 0.184, 0.9669], ["O", 0.3205, 0.3342, 0.6789], ["O", 0.8246, 0.8718, 0.6904], ["O", 0.3395, 0.9878, 0.8243], ["Ta", 0.2287, 0.072, 0.8362], ["O", 0.1091, 0.9984, 0.871], ["O", 0.6706, 0.4906, 0.6775], ["O", 0.6737, 0.3255, 0.6285], ["Ti", 0.4249, 0.7613, 0.6987], ["O", 0.4383, 0.2101, 0.7311], ["O", 0.8286, 0.638, 0.6272], ["O", 0.262, 0.7588, 0.6828], ["O", 0.1494, 0.3163, 0.6283], ["O", 0.5113, 0.6744, 0.6798], ["Ta", 0.0161, 0.0349, 0.7786], ["O", 0.63, 0.0508, 0.8072], ["O", 0.1167, 0.8107, 0.9121], ["O", 0.4012, 0.5054, 0.833], ["O", 0.6039, 0.2454, 0.9087], ["O", 0.3052, 0.1576, 0.6284], ["O", 0.82, 0.3242, 0.6715], ["O", 0.4863, 0.5218, 0.9633], ["O", 0.8603, 0.8613, 0.9085], ["Ta", 0.8957, 0.725, 0.8085], ["O", 0.7027, 0.8468, 0.6289], ["O", 0.1721, 0.3538, 0.9656], ["O", 0.6384, 0.3214, 0.9644], ["O", 0.4986, 0.7431, 0.789], ["Ta", 0.0742, 0.5231, 0.7836], ["O", 0.5342, 0.9285, 0.7179], ["O", 0.1577, 0.1288, 0.7496], ["Ta", 0.6378, 0.1442, 0.6569], ["Ta", 0.3729, 0.5647, 0.9352], ["O", 0.4384, 0.9829, 0.7683], ["O", 0.2377, 0.48, 0.7809], ["Ta", 0.4143, 0.5842, 0.7542], ["O", 0.8262, 0.1644, 0.6277], ["O", 0.5106, 0.0199, 0.6276], ["O", 0.5303, 0.013, 0.8767], ["O", 0.3692, 0.4121, 0.7354], ["O", 0.3524, 0.3954, 0.9113], ["O", 0.688, 0.0134, 0.672], ["O", 0.1816, 0.0775, 0.6894], ["Ta", 0.4808, 0.1709, 0.9427], ["Ta", 0.8182, 0.2036, 0.8105], ["N", 0.4957, 0.4987, 0.6294], ["Ti", 0.2864, 0.2244, 0.7204], ["Ta", 0.8276, 0.5046, 0.6545], ["N", 0.9896, 0.9878, 0.9635], ["O", 0.8813, 0.3116, 0.9101]]}, "definitions": "The barrier for holes is the channel's valence edge less the insulator's, and that for electrons is the insulator's conduction edge less the channel's. By our own rule, the glass's valence edge passes over one filled level for every 20 anions, which in oxides usually puts it 0.2 to 0.7 eV under the highest, and with nitrogen can put it further. Its conduction edge passes over up to as many empty levels that are spread over fewer than ten atoms.", "run_times": ["r²SCAN and HSE06 on the channel's crystal (8 atoms): 8 s on 16 vCPUs (Intel Xeon).", "melt, quench and vibrations of the glass with PET-MAD, 6 runs (99 atoms): 1,449 to 2,530 s each on 4 vCPUs (AMD EPYC, Intel Xeon).", "r²SCAN relaxation of the glass in the DFT code, 6 runs (99 atoms): 272 to 1,160 s each on 16 vCPUs (AMD EPYC, Intel Xeon).", "levels of the glass in the DFT code, once with HSE06 and twice with dielectric-dependent PBE0, 6 runs (99 atoms): 320 to 517 s each on 16 vCPUs (AMD EPYC, Intel Xeon).", "melt and quench of the insulator on the channel with PET-MAD, 10 runs (278 atoms): 776 to 1,939 s each on 16 vCPUs (AMD EPYC, Intel Xeon).", "r²SCAN relaxation of the stack in the DFT code, 10 runs (374 atoms): 213 to 686 s each on 16 vCPUs (AMD EPYC, Intel Xeon)."]}